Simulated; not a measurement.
{"material": "amorphous B₀.₆Nd₀.₄O₁.₅ on GaN", "family": "amorphous insulators on GaN and silicon carbide", "design": {"channel": "GaN", "host": "B", "guest": "Nd", "share": 0.4, "nitrogen": 0}, "what": "one periodic stack of amorphous B₀.₆Nd₀.₄O₁.₅ and GaN(0001), with two interfaces", "formula": "Ga120Nd19B29H18N120O81", "method": "Quenched from the melt with the learned potential PET-MAD, and partly relaxed in r²SCAN (our DFT code) with the channel's inner planes held. The barriers use this stack's line-up, HSE06 edges for the channel, and dielectric-dependent PBE0 edges for the vibrating glass. The channel is two mirrored halves, whose backs are capped with hydrogen and face each other across a gap.", "check_against_measurements": {"summary": "Barriers for holes were compared with 18 photoemission values from three groups, mostly of simple oxides on GaN. A change of insulator within one group's values was 0.63 eV off, against 1.03 eV for predicting no change, but among the metal oxides alone it was hardly better than predicting no change. Barriers for electrons failed the same check (1.6 eV off, no better than no change), and oxynitrides, the interface's own dipole and the other properties are unchecked.", "properties": {"barrier for holes": {"bar": "missed, with an error in a change of 0.63 eV, where 0.5 was allowed and predicting no change gives 1.03", "least_change_taken_as_resolved": "0.65 eV"}}, "failed": {"barrier for electrons": "an error in a change of 1.63 eV, against a bar of 0.50 and 1.60 for predicting no change"}}, "known_limit": "Against 12 measured cases on GaN and SiC, ten of this method's conduction edges were within about 0.8 eV, as often high as low. MgO's was about 3 eV too low, and that of an oxide of Al and Ti 1.5 eV too high. So a change in the barrier for electrons between insulators was no better than predicting none. Where our DFT code holds a lanthanide's 4f shell in the core, it uses pslibrary's PAW files with an added f projector. That projector was set by agreement with VASP, so a repeat in VASP isn't wholly independent.", "caveats": ["The learned potential treated Nd as La. DFT has Nd with its 4f shell in the core, so the edges leave out any 4f levels.", "By our own rule, a cell is partly crystallised if its cations' strongest Bragg peak is over half a perfect crystal's. Glassy ones have 0.15 to 0.4 of it, and some lie between.", "The hybrid's gaps of these glasses can miss those of real films by about 2 eV either way. Silica's is 9.9 eV against a measured 8.9 (Afanas'ev and Stesmans, 2000), and MgO's barriers on GaN are 2.3 eV for holes and 0.1 for electrons, against a measured 1.2 and 2.8 (Supardan and colleagues, 2019)."], "quench_ps": 13.8, "partly_crystallised": false, "strongest_bragg_peak_of_the_cations": 0.252, "barriers_ev": {"electrons": 3.837, "holes": 0.144}, "r2scan_gap_at_one_k_point_ev": 1.467, "largest_force_left_ev_angstrom": 0.483, "structure_from_learned_potential": {"lattice_angstrom": [[9.567, 5.524, 0.0], [-9.567, 5.524, 0.0], [0.0, 0.0, 47.077]], "sites_fractional": [["Ga", 0.9969, 0.4963, 0.5953], ["Ga", 0.1675, 0.8329, 0.5887], ["Ga", 0.9979, 0.0006, 0.5951], ["Ga", 0.168, 0.3278, 0.5969], ["Ga", 0.3406, 0.6647, 0.5955], ["Ga", 0.3321, 0.1685, 0.5943], ["Ga", 0.4984, 0.5001, 0.5961], ["Ga", 0.6675, 0.8361, 0.5958], ["Ga", 0.4999, 0.0027, 0.5981], ["Ga", 0.6715, 0.3355, 0.5944], ["Ga", 0.8304, 0.666, 0.5944], ["Ga", 0.8304, 0.1642, 0.5972], ["N", 0.1697, 0.6647, 0.5838], ["N", 0.3336, 0.0015, 0.5821], ["N", 0.1638, 0.1624, 0.5815], ["N", 0.33, 0.4951, 0.5818], ["N", 0.5015, 0.8374, 0.5831], ["N", 0.5026, 0.3351, 0.5827], ["N", 0.6647, 0.6668, 0.5821], ["N", 0.8326, 0.0017, 0.5816], ["N", 0.6649, 0.1661, 0.5824], ["N", 0.8347, 0.5037, 0.5811], ["N", 0.9993, 0.8316, 0.5819], ["N", 0.0012, 0.3308, 0.5839], ["Ga", 0.1672, 0.6645, 0.5403], ["Ga", 0.3357, 0.0021, 0.54], ["Ga", 0.1659, 0.1663, 0.5404], ["Ga", 0.3327, 0.4986, 0.5407], ["Ga", 0.501, 0.8347, 0.5412], ["Ga", 0.5009, 0.3344, 0.5408], ["Ga", 0.6657, 0.6666, 0.5406], ["Ga", 0.8328, 0.0006, 0.5406], ["Ga", 0.6667, 0.1662, 0.541], ["Ga", 0.8332, 0.5005, 0.54], ["Ga", 0.9984, 0.8334, 0.5397], ["Ga", 0.0001, 0.3317, 0.5415], ["N", 0.0, 0.5, 0.5272], ["N", 0.1667, 0.8333, 0.5272], ["N", 0.0, 0.0, 0.5272], ["N", 0.1667, 0.3333, 0.5272], ["N", 0.3333, 0.6667, 0.5272], ["N", 0.3333, 0.1667, 0.5272], ["N", 0.5, 0.5, 0.5272], ["N", 0.6667, 0.8333, 0.5272], ["N", 0.5, 0.0, 0.5272], ["N", 0.6667, 0.3333, 0.5272], ["N", 0.8333, 0.6667, 0.5272], ["N", 0.8333, 0.1667, 0.5272], ["Ga", 0.0, 0.5, 0.4857], ["Ga", 0.1667, 0.8333, 0.4857], ["Ga", 0.0, 0.0, 0.4857], ["Ga", 0.1667, 0.3333, 0.4857], ["Ga", 0.3333, 0.6667, 0.4857], ["Ga", 0.3333, 0.1667, 0.4857], ["Ga", 0.5, 0.5, 0.4857], ["Ga", 0.6667, 0.8333, 0.4857], ["Ga", 0.5, 0.0, 0.4857], ["Ga", 0.6667, 0.3333, 0.4857], ["Ga", 0.8333, 0.6667, 0.4857], ["Ga", 0.8333, 0.1667, 0.4857], ["N", 0.1667, 0.6667, 0.4721], ["N", 0.3333, 1.0, 0.4721], ["N", 0.1667, 0.1667, 0.4721], ["N", 0.3333, 0.5, 0.4721], ["N", 0.5, 0.8333, 0.4721], ["N", 0.5, 0.3333, 0.4721], ["N", 0.6667, 0.6667, 0.4721], ["N", 0.8333, 1.0, 0.4721], ["N", 0.6667, 0.1667, 0.4721], ["N", 0.8333, 0.5, 0.4721], ["N", 0.0, 0.8333, 0.4721], ["N", 1.0, 0.3333, 0.4721], ["Ga", 0.1667, 0.6667, 0.4305], ["Ga", 0.3333, 1.0, 0.4305], ["Ga", 0.1667, 0.1667, 0.4305], ["Ga", 0.3333, 0.5, 0.4305], ["Ga", 0.5, 0.8333, 0.4305], ["Ga", 0.5, 0.3333, 0.4305], ["Ga", 0.6667, 0.6667, 0.4305], ["Ga", 0.8333, 1.0, 0.4305], ["Ga", 0.6667, 0.1667, 0.4305], ["Ga", 0.8333, 0.5, 0.4305], ["Ga", 0.0, 0.8333, 0.4305], ["Ga", 1.0, 0.3333, 0.4305], ["N", 0.0, 0.5, 0.4169], ["N", 0.1667, 0.8333, 0.4169], ["N", 0.0, 0.0, 0.4169], ["N", 0.1667, 0.3333, 0.4169], ["N", 0.3333, 0.6667, 0.4169], ["N", 0.3333, 0.1667, 0.4169], ["N", 0.5, 0.5, 0.4169], ["N", 0.6667, 0.8333, 0.4169], ["N", 0.5, 0.0, 0.4169], ["N", 0.6667, 0.3333, 0.4169], ["N", 0.8333, 0.6667, 0.4169], ["N", 0.8333, 0.1667, 0.4169], ["Ga", 0.0, 0.5, 0.3753], ["Ga", 0.1667, 0.8333, 0.3753], ["Ga", 0.0, 0.0, 0.3753], ["Ga", 0.1667, 0.3333, 0.3753], ["Ga", 0.3333, 0.6667, 0.3753], ["Ga", 0.3333, 0.1667, 0.3753], ["Ga", 0.5, 0.5, 0.3753], ["Ga", 0.6667, 0.8333, 0.3753], ["Ga", 0.5, 0.0, 0.3753], ["Ga", 0.6667, 0.3333, 0.3753], ["Ga", 0.8333, 0.6667, 0.3753], ["Ga", 0.8333, 0.1667, 0.3753], ["N", 0.1667, 0.6667, 0.3617], ["N", 0.3333, 1.0, 0.3617], ["N", 0.1667, 0.1667, 0.3617], ["N", 0.3333, 0.5, 0.3617], ["N", 0.5, 0.8333, 0.3617], ["N", 0.5, 0.3333, 0.3617], ["N", 0.6667, 0.6667, 0.3617], ["N", 0.8333, 1.0, 0.3617], ["N", 0.6667, 0.1667, 0.3617], ["N", 0.8333, 0.5, 0.3617], ["N", 0.0, 0.8333, 0.3617], ["N", 1.0, 0.3333, 0.3617], ["H", 0.3333, 1.0, 0.3401], ["H", 0.1667, 0.1667, 0.3401], ["H", 0.3333, 0.5, 0.3401], ["H", 0.5, 0.8333, 0.3401], ["H", 0.6667, 0.6667, 0.3401], ["H", 0.6667, 0.1667, 0.3401], ["H", 0.8333, 0.5, 0.3401], ["H", 0.0, 0.8333, 0.3401], ["H", 1.0, 0.3333, 0.3401], ["Ga", 0.9945, 0.498, 0.0018], ["Ga", 0.1685, 0.8343, 0.0004], ["Ga", 0.9909, 0.9892, 0.9982], ["Ga", 0.1625, 0.331, 0.9995], ["Ga", 0.3346, 0.6645, 0.0018], ["Ga", 0.3319, 0.1654, 0.0008], ["Ga", 0.5035, 0.4992, 0.9959], ["Ga", 0.6601, 0.833, 0.0005], ["Ga", 0.5002, 0.0012, 0.002], ["Ga", 0.6698, 0.3363, 0.0005], ["Ga", 0.8352, 0.6623, 0.0018], ["Ga", 0.8389, 0.1693, 0.0002], ["N", 0.1666, 0.6659, 0.0129], ["N", 0.3331, 0.0001, 0.0149], ["N", 0.1612, 0.1612, 0.0119], ["N", 0.3342, 0.4954, 0.0122], ["N", 0.4971, 0.8341, 0.0149], ["N", 0.4989, 0.3321, 0.0127], ["N", 0.6667, 0.668, 0.0123], ["N", 0.8295, 0.9977, 0.0131], ["N", 0.6696, 0.1669, 0.0127], ["N", 0.8315, 0.4977, 0.0165], ["N", 0.0021, 0.8311, 0.0138], ["N", 0.0005, 0.3346, 0.0145], ["Ga", 0.1665, 0.6668, 0.0552], ["Ga", 0.3331, 0.0001, 0.0559], ["Ga", 0.1656, 0.1656, 0.0544], ["Ga", 0.334, 0.4985, 0.0545], ["Ga", 0.5001, 0.8336, 0.056], ["Ga", 0.5002, 0.3339, 0.0546], ["Ga", 0.6661, 0.6663, 0.0545], ["Ga", 0.8331, 0.9996, 0.0549], ["Ga", 0.6678, 0.1674, 0.055], ["Ga", 0.8331, 0.4997, 0.0566], ["Ga", 0.0005, 0.8334, 0.0552], ["Ga", 0.0002, 0.3335, 0.0556], ["N", 0.0, 0.5, 0.0688], ["N", 0.1667, 0.8333, 0.0688], ["N", 0.0, 0.0, 0.0688], ["N", 0.1667, 0.3333, 0.0688], ["N", 0.3333, 0.6667, 0.0688], ["N", 0.3333, 0.1667, 0.0688], ["N", 0.5, 0.5, 0.0688], ["N", 0.6667, 0.8333, 0.0688], ["N", 0.5, 0.0, 0.0688], ["N", 0.6667, 0.3333, 0.0688], ["N", 0.8333, 0.6667, 0.0688], ["N", 0.8333, 0.1667, 0.0688], ["Ga", 0.0, 0.5, 0.1103], ["Ga", 0.1667, 0.8333, 0.1103], ["Ga", 0.0, 0.0, 0.1103], ["Ga", 0.1667, 0.3333, 0.1103], ["Ga", 0.3333, 0.6667, 0.1103], ["Ga", 0.3333, 0.1667, 0.1103], ["Ga", 0.5, 0.5, 0.1103], ["Ga", 0.6667, 0.8333, 0.1103], ["Ga", 0.5, 0.0, 0.1103], ["Ga", 0.6667, 0.3333, 0.1103], ["Ga", 0.8333, 0.6667, 0.1103], ["Ga", 0.8333, 0.1667, 0.1103], ["N", 0.1667, 0.6667, 0.1239], ["N", 0.3333, 1.0, 0.1239], ["N", 0.1667, 0.1667, 0.1239], ["N", 0.3333, 0.5, 0.1239], ["N", 0.5, 0.8333, 0.1239], ["N", 0.5, 0.3333, 0.1239], ["N", 0.6667, 0.6667, 0.1239], ["N", 0.8333, 1.0, 0.1239], ["N", 0.6667, 0.1667, 0.1239], ["N", 0.8333, 0.5, 0.1239], ["N", 0.0, 0.8333, 0.1239], ["N", 1.0, 0.3333, 0.1239], ["Ga", 0.1667, 0.6667, 0.1655], ["Ga", 0.3333, 1.0, 0.1655], ["Ga", 0.1667, 0.1667, 0.1655], ["Ga", 0.3333, 0.5, 0.1655], ["Ga", 0.5, 0.8333, 0.1655], ["Ga", 0.5, 0.3333, 0.1655], ["Ga", 0.6667, 0.6667, 0.1655], ["Ga", 0.8333, 1.0, 0.1655], ["Ga", 0.6667, 0.1667, 0.1655], ["Ga", 0.8333, 0.5, 0.1655], ["Ga", 0.0, 0.8333, 0.1655], ["Ga", 1.0, 0.3333, 0.1655], ["N", 0.0, 0.5, 0.1791], ["N", 0.1667, 0.8333, 0.1791], ["N", 0.0, 0.0, 0.1791], ["N", 0.1667, 0.3333, 0.1791], ["N", 0.3333, 0.6667, 0.1791], ["N", 0.3333, 0.1667, 0.1791], ["N", 0.5, 0.5, 0.1791], ["N", 0.6667, 0.8333, 0.1791], ["N", 0.5, 0.0, 0.1791], ["N", 0.6667, 0.3333, 0.1791], ["N", 0.8333, 0.6667, 0.1791], ["N", 0.8333, 0.1667, 0.1791], ["Ga", 0.0, 0.5, 0.2207], ["Ga", 0.1667, 0.8333, 0.2207], ["Ga", 0.0, 0.0, 0.2207], ["Ga", 0.1667, 0.3333, 0.2207], ["Ga", 0.3333, 0.6667, 0.2207], ["Ga", 0.3333, 0.1667, 0.2207], ["Ga", 0.5, 0.5, 0.2207], ["Ga", 0.6667, 0.8333, 0.2207], ["Ga", 0.5, 0.0, 0.2207], ["Ga", 0.6667, 0.3333, 0.2207], ["Ga", 0.8333, 0.6667, 0.2207], ["Ga", 0.8333, 0.1667, 0.2207], ["N", 0.1667, 0.6667, 0.2343], ["N", 0.3333, 1.0, 0.2343], ["N", 0.1667, 0.1667, 0.2343], ["N", 0.3333, 0.5, 0.2343], ["N", 0.5, 0.8333, 0.2343], ["N", 0.5, 0.3333, 0.2343], ["N", 0.6667, 0.6667, 0.2343], ["N", 0.8333, 1.0, 0.2343], ["N", 0.6667, 0.1667, 0.2343], ["N", 0.8333, 0.5, 0.2343], ["N", 0.0, 0.8333, 0.2343], ["N", 1.0, 0.3333, 0.2343], ["H", 0.3333, 1.0, 0.2559], ["H", 0.1667, 0.1667, 0.2559], ["H", 0.3333, 0.5, 0.2559], ["H", 0.5, 0.8333, 0.2559], ["H", 0.6667, 0.6667, 0.2559], ["H", 0.6667, 0.1667, 0.2559], ["H", 0.8333, 0.5, 0.2559], ["H", 0.0, 0.8333, 0.2559], ["H", 1.0, 0.3333, 0.2559], ["B", 0.838, 0.5003, 0.9545], ["B", 0.833, 0.3878, 0.91], ["O", 0.5079, 0.3537, 0.8432], ["O", 0.7536, 0.7886, 0.7391], ["O", 0.9529, 0.9404, 0.9608], ["O", 0.7049, 0.3644, 0.6338], ["O", 0.518, 0.3519, 0.7658], ["O", 0.8856, 0.0758, 0.7768], ["O", 0.0054, 0.1677, 0.9219], ["O", 0.8115, 0.4241, 0.7217], ["B", 0.7643, 0.7125, 0.7635], ["B", 0.4751, 0.7697, 0.9485], ["O", 0.6426, 0.8367, 0.7018], ["Nd", 0.6785, 0.0592, 0.9242], ["O", 0.1541, 0.9519, 0.7819], ["O", 0.5641, 0.5992, 0.714], ["B", 0.0011, 0.2179, 0.9482], ["O", 0.528, 0.5039, 0.9576], ["O", 0.7051, 0.8404, 0.6348], ["O", 0.8343, 0.5055, 0.9228], ["O", 0.2915, 0.2536, 0.7859], ["B", 0.2837, 0.106, 0.875], ["O", 0.2256, 0.5613, 0.8879], ["O", 0.5944, 0.2398, 0.8137], ["O", 0.3988, 0.016, 0.6987], ["O", 0.2806, 0.2403, 0.6765], ["O", 0.9049, 0.2851, 0.7388], ["Nd", 0.3439, 0.1024, 0.7536], ["O", 0.0244, 0.4135, 0.8397], ["O", 0.2203, 0.8768, 0.9602], ["O", 0.9682, 0.5014, 0.9632], ["B", 0.8439, 0.6713, 0.6632], ["O", 0.4679, 0.0031, 0.6363], ["O", 0.541, 0.8808, 0.7565], ["Nd", 0.1002, 0.3142, 0.8804], ["O", 0.4202, 0.9613, 0.7865], ["O", 0.3305, 0.1867, 0.6333], ["B", 0.089, 0.837, 0.7983], ["O", 0.8339, 0.5428, 0.6668], ["O", 0.5972, 0.1183, 0.754], ["O", 0.6945, 0.8379, 0.8547], ["O", 0.8456, 0.6303, 0.9638], ["Nd", 0.7432, 0.3752, 0.772], ["O", 0.4658, 0.801, 0.9211], ["O", 0.1023, 0.7173, 0.7964], ["O", 0.1815, 0.9075, 0.7234], ["O", 0.2564, 0.2368, 0.7268], ["Nd", 0.4633, 0.8451, 0.6737], ["O", 0.1256, 0.3115, 0.9608], ["O", 0.7037, 0.2727, 0.9057], ["B", 0.2186, 0.254, 0.7012], ["O", 0.1363, 0.7698, 0.895], ["O", 0.7256, 0.4809, 0.8166], ["O", 0.7172, 0.7308, 0.7886], ["B", 0.7155, 0.931, 0.8756], ["O", 0.8705, 0.2479, 0.8048], ["Nd", 0.5155, 0.0261, 0.8362], ["Nd", 0.1784, 0.4077, 0.7546], ["O", 0.1865, 0.2983, 0.6352], ["Nd", 0.7845, 0.6956, 0.8373], ["B", 0.2665, 0.8976, 0.7038], ["B", 0.4327, 0.5721, 0.7053], ["O", 0.9574, 0.397, 0.905], ["O", 0.8728, 0.7598, 0.684], ["B", 0.9666, 0.2874, 0.8266], ["O", 0.9563, 0.3744, 0.6918], ["O", 0.2339, 0.7768, 0.6901], ["O", 0.0183, 0.8447, 0.8214], ["B", 0.2596, 0.2443, 0.6473], ["Nd", 0.5159, 0.1899, 0.6662], ["O", 0.8269, 0.7104, 0.6349], ["Nd", 0.4635, 0.6593, 0.8784], ["Nd", 0.4936, 0.7238, 0.7968], ["O", 0.3847, 0.6629, 0.6334], ["O", 0.1557, 0.1065, 0.8752], ["O", 0.8693, 0.1715, 0.9607], ["Nd", 0.1517, 0.6236, 0.9284], ["O", 0.8292, 0.6376, 0.7586], ["O", 0.4828, 0.507, 0.635], ["B", 0.4153, 0.3744, 0.7766], ["B", 0.1398, 0.6366, 0.7788], ["O", 0.9082, 0.1488, 0.6772], ["O", 0.4102, 0.4947, 0.7758], ["Nd", 0.7412, 0.7242, 0.933], ["B", 0.7864, 0.1302, 0.663], ["B", 0.8874, 0.3607, 0.7179], ["O", 0.7087, 0.3709, 0.9625], ["O", 0.9425, 0.8045, 0.9024], ["B", 0.4282, 0.5792, 0.6473], ["O", 0.6724, 0.0973, 0.6797], ["O", 0.4745, 0.0133, 0.9617], ["B", 0.0005, 0.7377, 0.8881], ["O", 0.9594, 0.9611, 0.6331], ["O", 0.2286, 0.598, 0.7903], ["Nd", 0.5414, 0.3556, 0.9227], ["O", 0.6764, 0.0317, 0.8734], ["O", 0.61, 0.83, 0.9609], ["O", 0.336, 0.1264, 0.9607], ["O", 0.3318, 0.4012, 0.8597], ["B", 0.4519, 0.4413, 0.8452], ["O", 0.9605, 0.4957, 0.6329], ["O", 0.7886, 0.1479, 0.6348], ["O", 0.3532, 0.6794, 0.9625], ["B", 0.6559, 0.74, 0.7172], ["B", 0.5213, 0.9868, 0.7671], ["Nd", 0.1115, 0.0147, 0.9249], ["B", 0.6112, 0.3599, 0.825], ["B", 0.3454, 0.0046, 0.9601], ["O", 0.5229, 0.5746, 0.8344], ["B", 0.832, 0.8493, 0.637], ["O", 0.0756, 0.5825, 0.7538], ["O", 0.6839, 0.0076, 0.8067], ["Nd", 0.1475, 0.6536, 0.8474], ["Nd", 0.759, 0.0321, 0.7346], ["Nd", 0.9785, 0.678, 0.7185], ["O", 0.3563, 0.1421, 0.9001], ["B", 0.8363, 0.4633, 0.6441], ["O", 0.3934, 0.7707, 0.841], ["O", 0.9378, 0.6483, 0.866], ["O", 0.5953, 0.5636, 0.8993], ["O", 0.4137, 0.5872, 0.6762], ["B", 0.9987, 0.2761, 0.6884], ["O", 0.7474, 0.9084, 0.9029], ["O", 0.3303, 0.5517, 0.7225], ["O", 0.3146, 0.0584, 0.8507], ["B", 0.8117, 0.0998, 0.7966], ["O", 0.0054, 0.1933, 0.836], ["O", 0.1229, 0.3018, 0.6995], ["Nd", 0.1495, 0.0993, 0.8221]]}, "structure_after_r2scan": {"lattice_angstrom": [[9.567, 5.524, 0.0], [-9.567, 5.524, 0.0], [0.0, 0.0, 47.077]], "sites_fractional": [["Ga", 0.9947, 0.4945, 0.597], ["Ga", 0.1685, 0.8324, 0.5903], ["Ga", 0.9993, 0.0006, 0.5959], ["Ga", 0.1689, 0.328, 0.5973], ["Ga", 0.3437, 0.6629, 0.5981], ["Ga", 0.3313, 0.167, 0.5955], ["Ga", 0.4995, 0.4975, 0.5954], ["Ga", 0.6708, 0.8353, 0.5963], ["Ga", 0.5008, 0.9989, 0.598], ["Ga", 0.6694, 0.3318, 0.5952], ["Ga", 0.8313, 0.6649, 0.5959], ["Ga", 0.8323, 0.164, 0.5977], ["N", 0.1709, 0.6634, 0.5853], ["N", 0.3342, 0.0009, 0.5824], ["N", 0.1644, 0.1618, 0.5817], ["N", 0.3314, 0.4955, 0.5821], ["N", 0.5027, 0.8333, 0.5833], ["N", 0.5016, 0.3315, 0.5826], ["N", 0.667, 0.6662, 0.5822], ["N", 0.8344, 0.0014, 0.5818], ["N", 0.6663, 0.1645, 0.5826], ["N", 0.8329, 0.5018, 0.5817], ["N", 1.0, 0.8303, 0.5823], ["N", 0.0019, 0.3317, 0.584], ["Ga", 0.1676, 0.6642, 0.5412], ["Ga", 0.3355, 0.002, 0.5405], ["Ga", 0.1661, 0.1662, 0.5407], ["Ga", 0.3326, 0.4991, 0.541], ["Ga", 0.5009, 0.8338, 0.5416], ["Ga", 0.5007, 0.3336, 0.541], ["Ga", 0.6665, 0.6668, 0.5409], ["Ga", 0.8331, 0.0007, 0.541], ["Ga", 0.6668, 0.166, 0.5413], ["Ga", 0.8329, 0.5004, 0.5406], ["Ga", 0.9985, 0.8331, 0.5403], ["Ga", 0.0002, 0.3321, 0.5419], ["N", 0.0, 0.5, 0.5272], ["N", 0.1667, 0.8333, 0.5272], ["N", 0.0, 0.0, 0.5272], ["N", 0.1667, 0.3333, 0.5272], ["N", 0.3333, 0.6667, 0.5272], ["N", 0.3333, 0.1667, 0.5272], ["N", 0.5, 0.5, 0.5272], ["N", 0.6667, 0.8333, 0.5272], ["N", 0.5, 0.0, 0.5272], ["N", 0.6667, 0.3333, 0.5272], ["N", 0.8333, 0.6667, 0.5272], ["N", 0.8333, 0.1667, 0.5272], ["Ga", 0.0, 0.5, 0.4857], ["Ga", 0.1667, 0.8333, 0.4857], ["Ga", 0.0, 0.0, 0.4857], ["Ga", 0.1667, 0.3333, 0.4857], ["Ga", 0.3333, 0.6667, 0.4857], ["Ga", 0.3333, 0.1667, 0.4857], ["Ga", 0.5, 0.5, 0.4857], ["Ga", 0.6667, 0.8333, 0.4857], ["Ga", 0.5, 0.0, 0.4857], ["Ga", 0.6667, 0.3333, 0.4857], ["Ga", 0.8333, 0.6667, 0.4857], ["Ga", 0.8333, 0.1667, 0.4857], ["N", 0.1667, 0.6667, 0.4721], ["N", 0.3333, 1.0, 0.4721], ["N", 0.1667, 0.1667, 0.4721], ["N", 0.3333, 0.5, 0.4721], ["N", 0.5, 0.8333, 0.4721], ["N", 0.5, 0.3333, 0.4721], ["N", 0.6667, 0.6667, 0.4721], ["N", 0.8333, 1.0, 0.4721], ["N", 0.6667, 0.1667, 0.4721], ["N", 0.8333, 0.5, 0.4721], ["N", 0.0, 0.8333, 0.4721], ["N", 1.0, 0.3333, 0.4721], ["Ga", 0.1667, 0.6667, 0.4305], ["Ga", 0.3333, 1.0, 0.4305], ["Ga", 0.1667, 0.1667, 0.4305], ["Ga", 0.3333, 0.5, 0.4305], ["Ga", 0.5, 0.8333, 0.4305], ["Ga", 0.5, 0.3333, 0.4305], ["Ga", 0.6667, 0.6667, 0.4305], ["Ga", 0.8333, 1.0, 0.4305], ["Ga", 0.6667, 0.1667, 0.4305], ["Ga", 0.8333, 0.5, 0.4305], ["Ga", 0.0, 0.8333, 0.4305], ["Ga", 1.0, 0.3333, 0.4305], ["N", 0.0, 0.5, 0.4169], ["N", 0.1667, 0.8333, 0.4169], ["N", 0.0, 0.0, 0.4169], ["N", 0.1667, 0.3333, 0.4169], ["N", 0.3333, 0.6667, 0.4169], ["N", 0.3333, 0.1667, 0.4169], ["N", 0.5, 0.5, 0.4169], ["N", 0.6667, 0.8333, 0.4169], ["N", 0.5, 0.0, 0.4169], ["N", 0.6667, 0.3333, 0.4169], ["N", 0.8333, 0.6667, 0.4169], ["N", 0.8333, 0.1667, 0.4169], ["Ga", 0.0, 0.5, 0.3753], ["Ga", 0.1667, 0.8333, 0.3753], ["Ga", 0.0, 0.0, 0.3753], ["Ga", 0.1667, 0.3333, 0.3753], ["Ga", 0.3333, 0.6667, 0.3753], ["Ga", 0.3333, 0.1667, 0.3753], ["Ga", 0.5, 0.5, 0.3753], ["Ga", 0.6667, 0.8333, 0.3753], ["Ga", 0.5, 0.0, 0.3753], ["Ga", 0.6667, 0.3333, 0.3753], ["Ga", 0.8333, 0.6667, 0.3753], ["Ga", 0.8333, 0.1667, 0.3753], ["N", 0.1667, 0.6667, 0.3617], ["N", 0.3333, 1.0, 0.3617], ["N", 0.1667, 0.1667, 0.3617], ["N", 0.3333, 0.5, 0.3617], ["N", 0.5, 0.8333, 0.3617], ["N", 0.5, 0.3333, 0.3617], ["N", 0.6667, 0.6667, 0.3617], ["N", 0.8333, 1.0, 0.3617], ["N", 0.6667, 0.1667, 0.3617], ["N", 0.8333, 0.5, 0.3617], ["N", 0.0, 0.8333, 0.3617], ["N", 1.0, 0.3333, 0.3617], ["H", 0.3333, 1.0, 0.3401], ["H", 0.1667, 0.1667, 0.3401], ["H", 0.3333, 0.5, 0.3401], ["H", 0.5, 0.8333, 0.3401], ["H", 0.6667, 0.6667, 0.3401], ["H", 0.6667, 0.1667, 0.3401], ["H", 0.8333, 0.5, 0.3401], ["H", 0.0, 0.8333, 0.3401], ["H", 1.0, 0.3333, 0.3401], ["Ga", 0.9937, 0.5015, 0.0009], ["Ga", 0.1674, 0.834, 0.0004], ["Ga", 0.9946, 0.9943, 0.9975], ["Ga", 0.163, 0.3325, 0.0002], ["Ga", 0.3341, 0.6662, 0.0013], ["Ga", 0.3305, 0.1664, 0.0003], ["Ga", 0.5028, 0.5001, 0.9939], ["Ga", 0.6593, 0.8343, 0.0005], ["Ga", 0.4996, 0.004, 0.0019], ["Ga", 0.6701, 0.3399, 0.9989], ["Ga", 0.8332, 0.6654, 0.0015], ["Ga", 0.8399, 0.1714, 0.9989], ["N", 0.1666, 0.6667, 0.0132], ["N", 0.3323, 0.0014, 0.0149], ["N", 0.1624, 0.1634, 0.0127], ["N", 0.3351, 0.498, 0.012], ["N", 0.4964, 0.8364, 0.0148], ["N", 0.4989, 0.3334, 0.0119], ["N", 0.6642, 0.6685, 0.0123], ["N", 0.8303, 1.0, 0.0127], ["N", 0.6707, 0.1701, 0.012], ["N", 0.8308, 0.5004, 0.016], ["N", 0.0017, 0.8335, 0.0135], ["N", 0.9993, 0.3374, 0.0141], ["Ga", 0.1664, 0.6667, 0.0549], ["Ga", 0.3329, 0.0003, 0.0557], ["Ga", 0.1658, 0.1657, 0.0545], ["Ga", 0.3345, 0.4991, 0.054], ["Ga", 0.4998, 0.8339, 0.0557], ["Ga", 0.5002, 0.3342, 0.0539], ["Ga", 0.6654, 0.666, 0.0542], ["Ga", 0.8332, 0.0001, 0.0544], ["Ga", 0.6682, 0.1682, 0.0544], ["Ga", 0.8329, 0.4999, 0.056], ["Ga", 0.0003, 0.8337, 0.0548], ["Ga", 0.9998, 0.3339, 0.0551], ["N", 0.0, 0.5, 0.0688], ["N", 0.1667, 0.8333, 0.0688], ["N", 0.0, 0.0, 0.0688], ["N", 0.1667, 0.3333, 0.0688], ["N", 0.3333, 0.6667, 0.0688], ["N", 0.3333, 0.1667, 0.0688], ["N", 0.5, 0.5, 0.0688], ["N", 0.6667, 0.8333, 0.0688], ["N", 0.5, 0.0, 0.0688], ["N", 0.6667, 0.3333, 0.0688], ["N", 0.8333, 0.6667, 0.0688], ["N", 0.8333, 0.1667, 0.0688], ["Ga", 0.0, 0.5, 0.1103], ["Ga", 0.1667, 0.8333, 0.1103], ["Ga", 0.0, 0.0, 0.1103], ["Ga", 0.1667, 0.3333, 0.1103], ["Ga", 0.3333, 0.6667, 0.1103], ["Ga", 0.3333, 0.1667, 0.1103], ["Ga", 0.5, 0.5, 0.1103], ["Ga", 0.6667, 0.8333, 0.1103], ["Ga", 0.5, 0.0, 0.1103], ["Ga", 0.6667, 0.3333, 0.1103], ["Ga", 0.8333, 0.6667, 0.1103], ["Ga", 0.8333, 0.1667, 0.1103], ["N", 0.1667, 0.6667, 0.1239], ["N", 0.3333, 1.0, 0.1239], ["N", 0.1667, 0.1667, 0.1239], ["N", 0.3333, 0.5, 0.1239], ["N", 0.5, 0.8333, 0.1239], ["N", 0.5, 0.3333, 0.1239], ["N", 0.6667, 0.6667, 0.1239], ["N", 0.8333, 1.0, 0.1239], ["N", 0.6667, 0.1667, 0.1239], ["N", 0.8333, 0.5, 0.1239], ["N", 0.0, 0.8333, 0.1239], ["N", 1.0, 0.3333, 0.1239], ["Ga", 0.1667, 0.6667, 0.1655], ["Ga", 0.3333, 1.0, 0.1655], ["Ga", 0.1667, 0.1667, 0.1655], ["Ga", 0.3333, 0.5, 0.1655], ["Ga", 0.5, 0.8333, 0.1655], ["Ga", 0.5, 0.3333, 0.1655], ["Ga", 0.6667, 0.6667, 0.1655], ["Ga", 0.8333, 1.0, 0.1655], ["Ga", 0.6667, 0.1667, 0.1655], ["Ga", 0.8333, 0.5, 0.1655], ["Ga", 0.0, 0.8333, 0.1655], ["Ga", 1.0, 0.3333, 0.1655], ["N", 0.0, 0.5, 0.1791], ["N", 0.1667, 0.8333, 0.1791], ["N", 0.0, 0.0, 0.1791], ["N", 0.1667, 0.3333, 0.1791], ["N", 0.3333, 0.6667, 0.1791], ["N", 0.3333, 0.1667, 0.1791], ["N", 0.5, 0.5, 0.1791], ["N", 0.6667, 0.8333, 0.1791], ["N", 0.5, 0.0, 0.1791], ["N", 0.6667, 0.3333, 0.1791], ["N", 0.8333, 0.6667, 0.1791], ["N", 0.8333, 0.1667, 0.1791], ["Ga", 0.0, 0.5, 0.2207], ["Ga", 0.1667, 0.8333, 0.2207], ["Ga", 0.0, 0.0, 0.2207], ["Ga", 0.1667, 0.3333, 0.2207], ["Ga", 0.3333, 0.6667, 0.2207], ["Ga", 0.3333, 0.1667, 0.2207], ["Ga", 0.5, 0.5, 0.2207], ["Ga", 0.6667, 0.8333, 0.2207], ["Ga", 0.5, 0.0, 0.2207], ["Ga", 0.6667, 0.3333, 0.2207], ["Ga", 0.8333, 0.6667, 0.2207], ["Ga", 0.8333, 0.1667, 0.2207], ["N", 0.1667, 0.6667, 0.2343], ["N", 0.3333, 1.0, 0.2343], ["N", 0.1667, 0.1667, 0.2343], ["N", 0.3333, 0.5, 0.2343], ["N", 0.5, 0.8333, 0.2343], ["N", 0.5, 0.3333, 0.2343], ["N", 0.6667, 0.6667, 0.2343], ["N", 0.8333, 1.0, 0.2343], ["N", 0.6667, 0.1667, 0.2343], ["N", 0.8333, 0.5, 0.2343], ["N", 0.0, 0.8333, 0.2343], ["N", 1.0, 0.3333, 0.2343], ["H", 0.3333, 1.0, 0.2559], ["H", 0.1667, 0.1667, 0.2559], ["H", 0.3333, 0.5, 0.2559], ["H", 0.5, 0.8333, 0.2559], ["H", 0.6667, 0.6667, 0.2559], ["H", 0.6667, 0.1667, 0.2559], ["H", 0.8333, 0.5, 0.2559], ["H", 0.0, 0.8333, 0.2559], ["H", 1.0, 0.3333, 0.2559], ["B", 0.837, 0.5148, 0.9536], ["B", 0.8423, 0.4085, 0.9096], ["O", 0.5376, 0.3945, 0.8548], ["O", 0.7915, 0.8243, 0.7457], ["O", 0.9659, 0.9615, 0.9598], ["O", 0.6926, 0.3451, 0.6347], ["O", 0.5114, 0.363, 0.7703], ["O", 0.8866, 0.0857, 0.787], ["O", 0.0215, 0.1985, 0.9201], ["O", 0.8555, 0.4664, 0.7323], ["B", 0.7794, 0.7411, 0.7713], ["B", 0.475, 0.7761, 0.9489], ["O", 0.6799, 0.8768, 0.7086], ["Nd", 0.6665, 0.0812, 0.9257], ["O", 0.1326, 0.9602, 0.7814], ["O", 0.6, 0.6381, 0.7209], ["B", 0.0044, 0.228, 0.9475], ["O", 0.5222, 0.5045, 0.9557], ["O", 0.7107, 0.8392, 0.6352], ["O", 0.8375, 0.5243, 0.9222], ["O", 0.2855, 0.2686, 0.7897], ["B", 0.287, 0.1407, 0.8733], ["O", 0.2317, 0.594, 0.8879], ["O", 0.6037, 0.2707, 0.8221], ["O", 0.4177, 0.1021, 0.7098], ["O", 0.2833, 0.2539, 0.6773], ["O", 0.9567, 0.3205, 0.7415], ["Nd", 0.3307, 0.1236, 0.7563], ["O", 0.0362, 0.4499, 0.8397], ["O", 0.2212, 0.8681, 0.9608], ["O", 0.9727, 0.5246, 0.9628], ["B", 0.8429, 0.6627, 0.6653], ["O", 0.473, 0.9917, 0.6357], ["O", 0.5638, 0.9172, 0.7621], ["Nd", 0.1161, 0.3501, 0.8808], ["O", 0.436, 0.0169, 0.7851], ["O", 0.3271, 0.1823, 0.6346], ["B", 0.0865, 0.8526, 0.7999], ["O", 0.8089, 0.5257, 0.6676], ["O", 0.6489, 0.1601, 0.7593], ["O", 0.7038, 0.8671, 0.8584], ["O", 0.8344, 0.6401, 0.9632], ["Nd", 0.7305, 0.396, 0.7787], ["O", 0.4686, 0.8179, 0.9223], ["O", 0.125, 0.7484, 0.7989], ["O", 0.1928, 0.9262, 0.7235], ["O", 0.2552, 0.2764, 0.7275], ["Nd", 0.5027, 0.8536, 0.675], ["O", 0.127, 0.3048, 0.9622], ["O", 0.7134, 0.2938, 0.9047], ["B", 0.2273, 0.2888, 0.7007], ["O", 0.1479, 0.8031, 0.8967], ["O", 0.7335, 0.5112, 0.8223], ["O", 0.7244, 0.7597, 0.7949], ["B", 0.7111, 0.9561, 0.879], ["O", 0.8626, 0.2677, 0.8096], ["Nd", 0.5052, 0.0471, 0.8385], ["Nd", 0.219, 0.4798, 0.7499], ["O", 0.1904, 0.3022, 0.635], ["Nd", 0.7853, 0.7183, 0.844], ["B", 0.3062, 0.9623, 0.707], ["B", 0.4842, 0.614, 0.7052], ["O", 0.9698, 0.4231, 0.9058], ["O", 0.8822, 0.7533, 0.6859], ["B", 0.9723, 0.3194, 0.8285], ["O", 0.9632, 0.4044, 0.6953], ["O", 0.3239, 0.879, 0.6882], ["O", 0.0158, 0.8563, 0.8235], ["B", 0.2624, 0.2495, 0.6482], ["Nd", 0.5017, 0.1657, 0.666], ["O", 0.8327, 0.7097, 0.6365], ["Nd", 0.4692, 0.6965, 0.8795], ["Nd", 0.5059, 0.751, 0.8014], ["O", 0.3979, 0.6612, 0.636], ["O", 0.1603, 0.1427, 0.8737], ["O", 0.8696, 0.1802, 0.9589], ["Nd", 0.1553, 0.6492, 0.9286], ["O", 0.8364, 0.6578, 0.768], ["O", 0.4911, 0.5005, 0.634], ["B", 0.4075, 0.3883, 0.7801], ["B", 0.1751, 0.6873, 0.7787], ["O", 0.9196, 0.1797, 0.6806], ["O", 0.4089, 0.512, 0.7775], ["Nd", 0.7628, 0.7661, 0.9326], ["B", 0.8, 0.1451, 0.664], ["B", 0.921, 0.3974, 0.7239], ["O", 0.7117, 0.3809, 0.9612], ["O", 0.9584, 0.8459, 0.9025], ["B", 0.4591, 0.5876, 0.6478], ["O", 0.6762, 0.1024, 0.6779], ["O", 0.4734, 0.021, 0.9618], ["B", 0.0134, 0.7726, 0.8897], ["O", 0.9646, 0.9599, 0.6338], ["O", 0.2629, 0.6439, 0.7886], ["Nd", 0.5613, 0.3992, 0.9165], ["O", 0.6378, 0.0284, 0.8772], ["O", 0.6092, 0.8306, 0.9614], ["O", 0.3189, 0.1158, 0.9607], ["O", 0.3615, 0.4418, 0.8716], ["B", 0.4715, 0.4746, 0.854], ["O", 0.9479, 0.4944, 0.634], ["O", 0.8143, 0.1554, 0.6355], ["O", 0.3505, 0.6831, 0.962], ["B", 0.6909, 0.7791, 0.724], ["B", 0.5473, 0.0295, 0.7698], ["Nd", 0.1258, 0.0567, 0.9232], ["B", 0.6264, 0.3918, 0.8333], ["B", 0.3388, 0.0011, 0.9599], ["O", 0.5249, 0.5952, 0.8382], ["B", 0.8379, 0.8472, 0.6379], ["O", 0.125, 0.6516, 0.752], ["O", 0.6773, 0.0279, 0.8134], ["Nd", 0.1506, 0.6806, 0.85], ["Nd", 0.791, 0.0679, 0.7432], ["Nd", 0.9769, 0.7176, 0.7286], ["O", 0.361, 0.1761, 0.8986], ["B", 0.8202, 0.4522, 0.6451], ["O", 0.3967, 0.7959, 0.8417], ["O", 0.9459, 0.6757, 0.8691], ["O", 0.6312, 0.6194, 0.8976], ["O", 0.5025, 0.6227, 0.6754], ["B", 0.0109, 0.312, 0.6899], ["O", 0.7607, 0.9544, 0.906], ["O", 0.373, 0.6146, 0.7155], ["O", 0.3123, 0.089, 0.8489], ["B", 0.8065, 0.1183, 0.804], ["O", 0.0172, 0.2303, 0.8383], ["O", 0.1468, 0.3527, 0.6954], ["Nd", 0.1233, 0.1075, 0.8218]]}, "definitions": "The barrier for holes is the channel's valence edge less the insulator's, and that for electrons is the insulator's conduction edge less the channel's. By our own rule, the glass's valence edge passes over one filled level for every 20 anions, which in oxides usually puts it 0.2 to 0.7 eV under the highest, and with nitrogen can put it further. Its conduction edge passes over up to as many empty levels that are spread over fewer than ten atoms.", "run_times": ["r²SCAN and HSE06 on the channel's crystal in our DFT code (4 atoms): 11 s on 16 vCPUs (Intel Xeon).", "melt, quench and vibrations of the glass with PET-MAD, 6 runs (115 atoms): 2,165 to 6,519 s each on 4 vCPUs (AMD EPYC).", "r²SCAN relaxation of the glass in our DFT code, 6 runs (115 atoms): 483 to 1,051 s each on 16 vCPUs (Intel Xeon).", "levels of the glass in our DFT code, once with HSE06 and twice with dielectric-dependent PBE0, 6 runs (115 atoms): 318 to 450 s each on 16 vCPUs (Intel Xeon).", "melt and quench of the insulator on the channel with PET-MAD, 10 runs (297 atoms): 1,228 to 1,714 s each on 16 vCPUs (AMD EPYC).", "r²SCAN relaxation of the stack in our DFT code, 10 runs (387 atoms): 677 to 1,624 s each on 16 vCPUs (Intel Xeon)."]}